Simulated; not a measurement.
{"formula": "La3Co4Sn4", "space_group": "C2/m", "property": "orbital make-up of the electronic states", "method": {"name": "r²SCAN, with Löwdin's projections of the states", "program": "our DFT code", "known_error": "In our tests on 61 crystals, our DFT code and VASP agreed within 0.05 eV on a centre and 1 point on a share nine times in ten, but another choice of orbitals often changes a share by 10 to 60% of itself, and typically moves a centre by 0.1 eV, or by 0.3 for an early metal's d and 0.7 for a metal's p."}, "notes": ["Our DFT code projects the states on free atoms' orbitals, made orthogonal by Löwdin's method, and our own script averages over energy, so counts and shares are approximate.", "A shell's centre is the mean energy of the middle 80% of its filled states, over all its element's atoms, and its marks are the means around their 10% and 90% points. Its count includes its share of the bonds, so a formally empty shell has one too.", "Energies are from the Fermi level, and states are counted down to −12 eV, or −17 for La 5d, Sn 5s and Sn 5p. A shell may have gaps between its marks, so its centre is a mean and needn't be a level. Weight in a distant band can pull a mark far out, and the centre too.", "Densities of states are of both spins, and are converged to about 5%, except beside narrow peaks and in dips. Those at the Fermi level are averaged over about 0.1 eV, so beside a steep edge they take in its tail.", "The rest of the states lies in shells that aren't named, such as most elements' outer s, or in no orbital, as between the atoms. Most metals' empty p shells aren't projected on, so their neighbours' counts and shares take in part of that weight.", "The d shell of La is wide enough to take in part of the neighbours' states, so its weight in the filled states and at the Fermi level can be too high.", "The f shell of La is empty in the free atom, so its count is mixed in from other states, and its weight in the filled states and at the Fermi level depends much on the projection.", "These states are calculated without spin–orbit coupling, which would split Sn 5p.", "The remaining notes are on the crystal's structure and ground state.", "r²SCAN puts the magnetic metals Cr, Fe and Co too low in energy beside many of their compounds, so one that has been made can seem unstable, most of all where that element is among its competing phases.", "r²SCAN can give a metal moments that are too large, or that the real one lacks, and can choose the wrong order."], "structure": {"cell": {"a": 25.581, "b": 4.483, "c": 4.602, "beta": 97.31}, "sites": [["La", "2a", 0, 0, 0], ["La", "4i", 0.1581, 0, 0.6841], ["Co", "4i", 0.2499, 0, 0.2749], ["Co", "4i", 0.4022, 0, 0.9478], ["Sn", "4i", 0.3008, 0, 0.8035], ["Sn", "4i", 0.4435, 0, 0.4721]], "relaxed_in": "r²SCAN", "starting_structure": "a guess, made by putting other elements into a structure that a learned potential had relaxed, and scaling its cell"}, "values": {"filled_shells": {"La 5d": {"electrons_per_atom": 2.2, "centre_eV": -2.01, "lower_mark_eV": -6.3, "upper_mark_eV": -0.3}, "La 4f": {"electrons_per_atom": 0.2, "centre_eV": -1.38, "lower_mark_eV": -4.0, "upper_mark_eV": -0.2}, "Co 3d": {"electrons_per_atom": 7.8, "centre_eV": -2.2, "lower_mark_eV": -3.5, "upper_mark_eV": -0.8}, "Sn 5s": {"electrons_per_atom": 1.4, "centre_eV": -7.67, "lower_mark_eV": -8.7, "upper_mark_eV": -4.4}, "Sn 5p": {"electrons_per_atom": 3.1, "centre_eV": -2.42, "lower_mark_eV": -4.6, "upper_mark_eV": -0.6}}, "states_at_the_fermi_level_per_eV_per_atom": 0.51, "mean_states_per_eV_per_atom_in_ranges_from_the_fermi_level": {"−1.5 to 0 eV": 1.04, "−0.3 to 0 eV": 0.6, "0 to 0.3 eV": 0.44, "0 to 1.5 eV": 0.67}, "shares_at_the_fermi_level_percent": {"Co 3d": 39, "La 5d": 30, "Sn 5p": 17, "La 4f": 4, "Sn 5s": 1, "the rest": 8}, "states_at_the_fermi_level_per_eV_per_atom_of_its_element": {"La 5d": 0.56, "La 4f": 0.077, "Co 3d": 0.55, "Sn 5s": 0.014, "Sn 5p": 0.24}}, "ground_state": {"method": "r²SCAN", "program": "our DFT code", "energy_above_hull_meV_per_atom": 186, "magnetic_order": "antiferromagnetic"}, "notes_on_the_results": {"notes": ["Within 1.5 eV of the Fermi level the density of states, per eV and atom and averaged over about 0.1 eV, is highest (1.64) at −1.45 eV. Within 1.5 eV of the Fermi level it is lowest (0.42) at +0.20 eV.", "The remaining notes are on the crystal's structure and ground state.", "The crystal's relaxation began in space group Immm with 11 atoms in the primitive cell, and didn't keep that symmetry."]}, "run_times": {"this_property": ["Our DFT code, r²SCAN single point with density of states (22 atoms, 256 k-points, 1,800-point k-mesh for the density of states, spin-polarised): 7.8 min on 16 vCPUs (AMD EPYC)."]}}